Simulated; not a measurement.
{"formula": "NbV4Fe5", "space_group": "P4/mmm", "property": "orbital make-up of the electronic states", "method": {"name": "r²SCAN, with Löwdin's projections of the states", "program": "our DFT code", "known_error": "In our tests on 61 crystals, our DFT code and VASP agreed within 0.05 eV on a centre and 1 point on a share nine times in ten, but another choice of orbitals often changes a share by 10 to 60% of itself, and typically moves a centre by 0.1 eV, or by 0.3 for an early metal's d and 0.7 for a metal's p."}, "notes": ["Our DFT code projects the states on free atoms' orbitals, made orthogonal by Löwdin's method, and our own script averages over energy, so counts and shares are approximate.", "A shell's centre is the mean energy of the middle 80% of its filled states, over all its element's atoms, and its marks are the means around their 10% and 90% points. Its count includes its share of the bonds, so a formally empty shell has one too.", "Energies are from the Fermi level, and states are counted down to −12 eV, or −17 for Nb 4d and V 3d. A shell may have gaps between its marks, so its centre is a mean and needn't be a level. Weight in a distant band can pull a mark far out, and the centre too.", "Densities of states are of both spins, and are converged to about 5%, except beside narrow peaks and in dips. Those at the Fermi level are averaged over about 0.1 eV, so beside a steep edge they take in its tail.", "The rest of the states lies in shells that aren't named, such as most elements' outer s, or in no orbital, as between the atoms. Most metals' empty p shells aren't projected on, so their neighbours' counts and shares take in part of that weight.", "The remaining notes are on the crystal's structure and ground state.", "r²SCAN puts the magnetic metals Cr, Fe and Co too low in energy beside many of their compounds, so one that has been made can seem unstable, most of all where that element is among its competing phases.", "r²SCAN can give a metal moments that are too large, or that the real one lacks, and can choose the wrong order."], "structure": {"cell": {"a": 2.941, "c": 15.07}, "sites": [["Nb", "1a", 0, 0, 0], ["V", "2g", 0, 0, 0.2068], ["V", "2g", 0, 0, 0.4023], ["Fe", "1d", 0.5, 0.5, 0.5], ["Fe", "2h", 0.5, 0.5, 0.1154], ["Fe", "2h", 0.5, 0.5, 0.3056]], "relaxed_in": "r²SCAN", "starting_structure": "a calculated one from the Alexandria database"}, "values": {"filled_shells": {"Nb 4d": {"electrons_per_atom": 4.4, "centre_eV": -2.37, "lower_mark_eV": -4.5, "upper_mark_eV": -0.5}, "V 3d": {"electrons_per_atom": 3.9, "centre_eV": -2.39, "lower_mark_eV": -4.3, "upper_mark_eV": -0.7}, "Fe 3d": {"electrons_per_atom": 6.7, "centre_eV": -2.88, "lower_mark_eV": -4.4, "upper_mark_eV": -1.1}}, "states_at_the_fermi_level_per_eV_per_atom": 0.77, "mean_states_per_eV_per_atom_in_ranges_from_the_fermi_level": {"−1.5 to 0 eV": 0.87, "−0.3 to 0 eV": 0.76, "0 to 0.3 eV": 0.87, "0 to 1.5 eV": 1.31}, "shares_at_the_fermi_level_percent": {"V 3d": 39, "Fe 3d": 38, "Nb 4d": 10, "the rest": 13}, "states_at_the_fermi_level_per_eV_per_atom_of_its_element": {"Nb 4d": 0.77, "V 3d": 0.75, "Fe 3d": 0.58}}, "ground_state": {"method": "r²SCAN", "program": "our DFT code", "energy_above_hull_meV_per_atom": 79, "magnetic_order": "ferrimagnetic"}, "notes_on_the_results": {"notes": ["Within 1.5 eV of the Fermi level the density of states, per eV and atom and averaged over about 0.1 eV, is highest (1.77) at the upper end of that range. Within 1.5 eV of the Fermi level it is lowest (0.59) at −0.40 eV."]}, "run_times": {"this_property": ["Our DFT code, r²SCAN single point with density of states (10 atoms, 432 k-points, 2,420-point k-mesh for the density of states, spin-polarised): 60 s on 16 vCPUs (Intel Xeon)."]}}